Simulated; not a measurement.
{"material": "amorphous Co₆₀Hf₁₉Nb₁₆Si₅", "nominal_atomic_percent": {"Co": 60.0, "Hf": 19.0, "Nb": 16.0, "Si": 5.0}, "how_its_cells_were_made": "The learned potential PET-OMat-S 1.0 cooled 4 melts of about 100 atoms (starting temperature 2200 to 2500 K) at 25 to 28 K/ps, with its pressure corrected to DFT's, to 45% of their starting temperature, and then to 300 K in a few ps. VASP, in r²SCAN at one k-point, with collinear spin from a ferromagnetic start, then relaxed each glass's atoms and volume at 0 K. So fast a quench leaves more disorder than a real glass has, and the composition may really crystallise or unmix.", "cell": "Number 2 of 4. One cell's values scatter about the glass's.", "atoms_in_the_cell": {"Co": 60, "Hf": 19, "Nb": 16, "Si": 5}, "structure": {"method": "A learned potential's quench, relaxed in r²SCAN by VASP.", "cubic_cell_side_angstrom": 11.127, "positions_angstrom": {"Co": [[8.72, 7.12, 7.01], [1.14, 4.48, 7.46], [7.75, 3.1, 3.4], [2.37, 2.44, 0.75], [8.12, 0.93, 4.87], [3.46, 4.53, 7.27], [5.85, 0.5, 6.4], [3.44, 5.97, 2.34], [9.82, 10.0, 10.83], [5.51, 9.04, 6.57], [0.65, 9.33, 0.96], [2.34, 2.03, 7.14], [2.7, 3.7, 2.95], [7.92, 5.49, 2.04], [4.51, 2.62, 10.57], [1.33, 9.34, 9.9], [10.72, 5.73, 5.34], [3.54, 10.33, 3.34], [2.21, 1.43, 4.27], [8.56, 1.03, 0.17], [0.13, 9.28, 3.35], [7.37, 0.87, 8.28], [0.27, 1.71, 6.2], [4.43, 6.96, 9.75], [3.34, 5.03, 10.8], [5.54, 4.95, 6.11], [5.19, 10.66, 1.53], [0.04, 7.32, 10.47], [3.08, 9.86, 1.03], [9.51, 3.64, 0.7], [9.58, 0.41, 8.97], [7.26, 0.8, 2.4], [9.63, 8.49, 1.51], [1.18, 8.94, 7.35], [7.78, 5.21, 10.56], [0.42, 7.08, 1.87], [7.35, 7.76, 2.66], [5.93, 1.71, 4.27], [10.27, 10.59, 6.32], [11.03, 6.56, 7.78], [10.2, 11.0, 1.76], [1.38, 5.94, 3.63], [4.34, 6.76, 7.31], [3.43, 9.04, 5.66], [8.45, 7.67, 10.87], [11.05, 2.46, 8.47], [4.76, 8.47, 2.08], [3.47, 11.1, 7.4], [9.22, 1.51, 6.91], [7.74, 10.08, 9.7], [7.36, 5.08, 7.86], [10.76, 0.83, 4.09], [9.64, 2.9, 4.84], [7.63, 8.18, 5.02], [0.49, 2.55, 2.52], [9.63, 7.17, 3.41], [5.06, 9.21, 10.64], [5.54, 10.43, 8.56], [3.48, 5.24, 4.75], [4.47, 4.03, 1.29]], "Hf": [[9.73, 4.27, 7.08], [3.08, 0.34, 10.31], [6.02, 10.12, 4.01], [5.02, 7.25, 4.38], [4.31, 1.68, 2.37], [2.05, 6.84, 6.05], [11.09, 1.65, 10.98], [8.93, 9.97, 3.72], [6.12, 0.78, 10.73], [9.93, 8.83, 8.58], [2.7, 7.55, 0.36], [7.06, 2.96, 6.24], [5.57, 4.37, 3.47], [10.14, 4.6, 3.0], [5.79, 6.45, 0.82], [8.25, 2.92, 9.42], [6.7, 7.83, 9.06], [1.17, 3.72, 5.02], [8.03, 5.65, 4.81]], "Nb": [[0.82, 0.11, 8.23], [1.43, 10.4, 5.24], [3.49, 8.88, 8.49], [7.83, 9.92, 6.72], [5.34, 4.74, 9.24], [2.28, 3.19, 9.44], [1.54, 0.21, 2.22], [2.35, 8.27, 3.23], [1.27, 4.75, 1.03], [7.29, 9.58, 1.07], [4.85, 1.99, 8.22], [10.9, 4.55, 9.84], [6.9, 3.35, 0.99], [10.4, 8.12, 5.6], [4.03, 2.9, 5.42], [2.05, 6.27, 8.99]], "Si": [[9.08, 6.27, 9.05], [6.53, 6.95, 6.6], [3.96, 0.29, 5.2], [9.33, 1.9, 2.32], [9.75, 6.02, 0.69]]}}, "density": {"method": "The volume that VASP's r²SCAN gave after the learned potential's quench.", "known_error": "Against 31 measured amorphous metals it was 3% high on average, and its root-mean-square error in a change was 9%.", "g_per_cm3": 10.3}}